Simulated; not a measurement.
{"formula": "ZrPt3Zn2", "space_group": "P-3m1", "property": "optical response and colour of a metal", "method": {"name": "r²SCAN", "program": "dft", "known_error": "In our tests on 21 metals, its reflectance near 633 nm missed the measured one by 4 percentage points in the median, but by 19 to 28 in copper, TiN and AuAl₂, and in an earlier test by 38 in VN."}, "notes": ["The spectrum is that of independent particles, without local fields or spin–orbit coupling. The free electrons' damping isn't calculated, but taken as 0.1 eV. The transitions between bands are smeared by 0.1 eV, and their lifetimes, which would smooth peaks and dips, are left out.", "A reflectance is a flat surface's at normal incidence, and the colour is that of its mirror reflection in daylight. They and ε are means over polarisations. The film is free-standing and has that mean ε, and the sunlight is AM1.5G. The sphere is far smaller than the wavelength, and a value for a range is a mean over photon energy. The dip is the lowest clear local minimum from 390 to 750 nm, and its place is only rough.", "The lowest plasmon is taken as the first energy at which ε₁ rises through zero with an ε₂ under 2, or under 5 if that zero is sharp. The strongest peak of energy loss can lie far higher. Over 8 eV ε₁ often grazes zero, so the plasmon can be many eV wide, and another zero could have counted. Its energy hasn't been tested against measurement."], "values": {"unscreened_plasma_energy_of_free_electrons_eV": 4.9, "least_unscreened_plasma_energy_over_polarisations_eV": 3.36, "polarisation_of_plasmon_and_onset": "across c", "lowest_plasmon_eV": 13.3, "interband_onset_eV": null, "reflectance_percent": {"450 nm": 44, "550 nm": 50, "633 nm": 58, "650 nm": 59}, "permittivity_at_633_nm": {"ε1": -5.4, "ε2": 16}, "dip_in_reflectance": {"wavelength_nm": 430, "reflectance_percent": 44}, "interband_ε2": {"0.5 eV": 126, "0.75 eV": 51, "1 eV": 32, "1.25 eV": 23, "1.5 eV": 22, "2 eV": 16, "3 eV": 13, "5 eV": 8.8}, "plasmonic_quality_−ε1/ε2_at_633_nm": 0.33, "colour_CIELAB": {"L*": 77, "a*": 4, "b*": 8, "C*": 9}, "sunlight_absorbed_by_an_opaque_piece_percent": 36, "daylight_through_a_10_nm_film_percent": 31, "width_of_hyperbolic_range_eV": 0.0, "absorption_of_a_small_sphere_in_water_um2_per_um3": {"400 to 700 nm": 19, "700 to 1350 nm": 4.6}, "mean_interband_ε2_from_800_to_2500_nm": 42}, "structure": {"cell": {"a": 4.383, "c": 11.453}, "sites": [["Zr", "2d", "1/3", "2/3", 0.1765], ["Pt", "2c", 0, 0, 0.2821], ["Pt", "2d", "1/3", "2/3", 0.4244], ["Pt", "2d", "1/3", "2/3", 0.9343], ["Zn", "1a", 0, 0, 0], ["Zn", "1b", 0, 0, 0.5], ["Zn", "2d", "1/3", "2/3", 0.6634]], "relaxed_in": "r²SCAN", "starting_structure": "a calculated one from the Alexandria database"}, "ground_state": {"method": "r²SCAN", "program": "dft", "energy_above_hull_meV_per_atom": 78, "magnetic_order": "none"}, "notes_on_the_results": {"notes": ["The free electrons' plasma energy is 4.90 eV (5.5 across c and 3.4 along c). The plasmon is given for light polarised across c, where the crystal conducts best. That polarisation's ε₁ first rises through zero at 2.52 eV, but with an ε₂ of 11 that is too damped to count as a plasmon. The lowest zero that is sharp, or has little loss, is the plasmon at 13.30 eV.", "For light polarised across c, the ε₂ of the transitions between bands is already over 1 at 0.3 eV, the lowest energy that is looked at, so no onset is given. A clear window, in which it stays under 1 just above the plasmon, is looked for only where the plasmon lies under 5 eV.", "At 633 nm, depending on the polarisation, it reflects 57% across c and 60% along c, a contrast of 3 points.", "The absorption of a small sphere of it in water has no strong, clear peak between 0.5 and 5 eV, but rises to 59 μm² per μm³ by 5 eV. The sphere's plasmon needs ε₁ near −3.5 and a small ε₂.", "From 3.76 eV to 4.07 eV, ε₁ is negative for one polarisation and positive for another, and that is the widest of several such stretches. But to count as hyperbolic it has to be larger in size than ε₂ in both, and no such range is 0.05 eV wide. Within that stretch it comes nearest at 3.88 eV, where ε is 0.59 + 11i across c and −1.2 + 11i along c."]}, "run_times": {"this_property": ["r²SCAN single point with independent-particle optics (12 atoms, 400 k-points, 190 bands, k·p interpolation between the k-points): 3.2 min on 4 vCPUs (Intel Xeon)."]}}